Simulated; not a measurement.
{"formula": "Hg2P2Se6", "space_group": "C2/c", "property": "spin–orbit splittings at the band edges", "method": {"name": "r²SCAN with spin–orbit coupling", "program": "dft", "known_error": "In our tests on 11 semiconductors with no atom heavier than tellurium, r²SCAN's split-off energies were typically 5% under the measured ones (in Carrier and Wei, arXiv:cond-mat/0403409), while its gaps are usually too narrow, and its spin splittings have had only one test against measurement (Sakano et al., arXiv:1205.3005)."}, "notes": ["The bands, and so the gap, were made self-consistent with spin–orbit coupling, with no atom moved.", "The crystal has an inversion, which with time reversal keeps every level twofold, so no band's spins are split.", "Coordinates of k are in the reciprocal axes of the conventional cell.", "The remaining notes are on the crystal's structure and ground state.", "The gap in r²SCAN+rVV10 is typically 20 to 30% too narrow, by our tests."], "values": {"r²SCAN_gap_without_the_coupling_eV": 1.44, "r²SCAN_gap_with_the_coupling_eV": 1.39, "valence_top_at": "Γ", "conduction_bottom_at": "near k = (0, 0.1, 0)", "valence_spin_splitting_meV": 0, "valence_spin_splitting_coefficient_α_eV_Å": 0, "conduction_spin_splitting_meV": 0, "conduction_spin_splitting_coefficient_α_eV_Å": 0}, "structure": {"cell": {"a": 6.572, "b": 11.445, "c": 13.691, "beta": 98.28}, "sites": [["Hg", "8f", 0.1765, 0.0918, 0.4393], ["P", "8f", 0.206, 0.2339, 0.9168], ["Se", "8f", 0.1188, 0.4186, 0.1227], ["Se", "8f", 0.1279, 0.1996, 0.6124], ["Se", "8f", 0.2142, 0.1096, 0.1583]], "relaxed_in": "r²SCAN+rVV10", "starting_structure": "a measured one from the Crystallography Open Database"}, "ground_state": {"method": "r²SCAN+rVV10", "program": "dft", "energy_above_hull_meV_per_atom": 0, "magnetic_order": "none"}, "notes_on_the_results": {"notes": ["Without the coupling, neither edge is a threefold level that lies clear of the other bands, so no split-off energy is given."]}, "run_times": {"this_property": ["r²SCAN single point (20 atoms, 24 k-points): 17 s on 4 vCPUs (AMD EPYC).", "r²SCAN single point (20 atoms, 105 k-points): 13 s on 16 vCPUs (AMD EPYC).", "r²SCAN single point with band energies, 2 runs (20 atoms, 24 k-points): 19 s (bands at 23 k-points) and 27 s (bands at 67 k-points) on 16 vCPUs.", "r²SCAN single point with band energies, 2 runs (20 atoms, 24 k-points): 19 s (bands at 5 k-points) and 24 s (bands at 8 k-points) on 4 vCPUs (AMD EPYC).", "r²SCAN+SOC single point with band energies (20 atoms, 24 k-points, with a search for the band edges over many further k-points): 32 s on 16 vCPUs (AMD EPYC).", "Together these used 28 vCPU-minutes."]}}